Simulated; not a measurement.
{"formula": "Hf2Ti4In2N", "space_group": "I4/mmm", "property": "magnetic ground state among collinear orders", "method": {"name": "r²SCAN", "program": "dft", "known_error": "On metals with no moment on V to Ni or in an f shell in our tests, it told rightly whether a magnet has a net moment or is an antiferromagnet in 4 of 7, gave moments to 7 of 18 that have no magnetic order, and made weak magnets' moments several times too large. Its competing phases and elements may have used any of our builds. Put on one zero, their energies agreed within 0.13 meV per atom in nine of ten, but about one magnetic run in fifty ended in another state."}, "notes": ["The moments are spins alone, and a site's is that within a sphere whose radius is about 0.4 of its atom's shortest bond.", "The values with spin–orbit coupling rest on a further run, with no atom moved and the spins started along c. All the others leave it out.", "r²SCAN can give a metal moments that are too large, or that the real one lacks, and can choose the wrong order."], "caution": "Some of these results are doubtful; see the notes after them.", "values": {"magnetic_order": "antiferromagnetic", "kind_of_order_is_decided_in_this_method": true, "net_moment_μB_per_formula_unit": 0.0, "site_moments_μB": {"Ti": [0.59, -0.59]}, "with_spin_orbit": {"sizes_of_spin_moments_μB": {"Ti": 0.59}}, "without_it_on_the_same_k_points": {"sizes_of_spin_moments_μB": {"Ti": 0.59}}, "list_of_orders": [{"order": "the ground state's order (spins opposed in half of the Ti–Ti pairs at 2.99 Å, all at 3.19 Å, half at 4.06 Å and all at 4.22 Å)", "energy_meV_per_magnetic_atom": -25}, {"order": "spins opposed in none of the Ti–Ti pairs at 2.99 Å, all at 3.19 Å, half at 4.06 Å and none at 4.22 Å", "energy_meV_per_magnetic_atom": -23}, {"order": "spins opposed in half of the Ti–Ti pairs at 2.99 Å, half at 3.19 Å, none at 4.06 Å and all at 4.22 Å (0.5 μB on Ti)", "energy_meV_per_magnetic_atom": -16.1}, {"order": "spins opposed in all of the Ti–Ti pairs at 4.06 Å and all at 4.22 Å (0.6 μB on only half of the Ti)", "energy_meV_per_magnetic_atom": -13.2}, {"order": "parallel spins (0.2 μB on Ti)", "energy_meV_per_magnetic_atom": 0}]}, "structure": {"cell": {"a": 6.226, "c": 8.099}, "sites": [["Hf", "4e", 0, 0, 0.2771], ["Ti", "8h", 0.2405, 0.2405, 0], ["In", "4d", 0, 0.5, 0.25], ["N", "2a", 0, 0, 0]], "relaxed_in": "r²SCAN", "starting_structure": "a calculated one from the Alexandria database"}, "ground_state": {"method": "r²SCAN", "program": "dft", "energy_above_hull_meV_per_atom": 54}, "notes_on_the_results": {"notes": ["By their coarse meshes of k-points, the list's energies can be several meV off.", "Spins are opposed in half of the Ti–Ti pairs at 2.99 Å and in all at 3.23 Å. The pairs that N bridges at over 140° are Ti–N–Ti at 4.23 Å (180°), all opposed.", "This is the lowest state found from 13 collinear starts. The list's distances and energies, per Ti, are from rougher runs with fewer k-points, on the structure relaxed from parallel spins. With the two compared states relaxed and with the full k-points, this state lies 32 meV per Ti below parallel spins. The list leaves out further states, from −8.8 up.", "In its magnetic order, a distortion strains the crystal by up to 1.1% and shifts atoms by up to 0.03 Å, which is averaged out in the structure that is given."]}}